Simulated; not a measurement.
{"formula": "La3Pt8Sn", "space_group": "R3m", "property": "Bader charges", "method": {"name": "r²SCAN, with Bader's analysis of the density", "program": "our DFT code", "known_error": "In our tests on over 100 crystals, our DFT code's and VASP's mean charges of an element differed by 0.01 e in the median, and by about 0.3 e at most, in perchlorates, where our DFT code's match a calculation with all the electrons."}, "notes": ["Sites are numbered by element in the order of the structure's list, and are given only where an element's atoms differ by 0.05 e or more.", "A Bader charge is not an oxidation state: in a salt it's usually smaller, and in an alloy it also counts how the atoms share the space.", "Our own script averages the atoms' charges, and gives any maximum of the density on a bond between two like atoms of a non-metal or metalloid to those atoms.", "Electrons between the atoms, as in an electride, count as an atom's unless the density has a maximum there.", "The values leave out spin–orbit coupling."], "values": {"mean_charges_e": {"La": 1.6, "Pt": -0.65, "Sn": 0.43}, "charges_of_unlike_sites_e": {"Pt1": -0.59, "Pt2": -0.64, "Pt3": -0.71, "Pt4": -0.63}, "mean_basin_volumes_Å3": {"La": 19.5, "Pt": 19.9, "Sn": 20.7}}, "structure": {"cell": {"a": 5.542, "c": 26.847}, "sites": [["La", "3a", 0, 0, 0], ["La", "3a", 0, 0, 0.1304], ["La", "3a", 0, 0, 0.5202], ["Pt", "3a", 0, 0, 0.3179], ["Pt", "3a", 0, 0, 0.8192], ["Pt", "9b", 0.1639, 0.8361, 0.4042], ["Pt", "9b", 0.1684, 0.8316, 0.9013], ["Sn", "3a", 0, 0, 0.6522]], "relaxed_in": "r²SCAN", "starting_structure": "a calculated one from the Alexandria database"}, "ground_state": {"method": "r²SCAN", "program": "our DFT code", "energy_above_hull_meV_per_atom": 46, "magnetic_order": "none"}, "run_times": {"this_property": ["Our DFT code, r²SCAN single point with Bader charges (12 atoms, 392 k-points): 48 s on 4 vCPUs (AMD EPYC)."]}}